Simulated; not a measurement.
{"formula": "HoGaO3", "space_group": "Pnma", "property": "band gap", "method": {"name": "HSE06, without phonons or spin–orbit coupling", "program": "our DFT code"}, "notes": ["Real 4f levels can lie within the gap, and absorb light below it.", "The remaining notes are on the crystal's structure and ground state.", "Ho is calculated as trivalent, with its 4f electrons held in the core, so their moment and levels are left out. Its PAW file is pslibrary's, regenerated with an added f projector that was set by agreement with VASP."], "caution": "The crystal's structure or ground state is in some doubt; see the notes after the results.", "structure": {"cell": {"a": 5.524, "b": 7.515, "c": 5.221}, "sites": [["Ho", "4c", 0.0694, 0.25, 0.4807], ["Ga", "4a", 0, 0, 0], ["O", "4c", 0.4635, 0.25, 0.6096], ["O", "8d", 0.1958, 0.556, 0.6939]], "relaxed_in": "r²SCAN", "starting_structure": "a calculated one from the Materials Project"}, "values": {"band_gap_eV": 5.81, "gap_type": "direct", "valence_top_at": "Γ", "conduction_bottom_at": "Γ", "least_direct_gap_eV": 5.81}, "ground_state": {"method": "r²SCAN", "program": "our DFT code", "energy_above_hull_meV_per_atom": 27, "band_gap_eV": 4.79, "magnetic_order_without_4f_moments": "none"}, "notes_on_the_results": {"notes": ["The remaining notes are on the crystal's structure and ground state.", "Learned potentials relaxed some other structures of this formula and put them higher, and DFT didn't calculate them, so one may still be lower."], "on_the_method": {"known_error": "In our tests on crystals other than halides to which it gave 4 to 6 eV, HSE06 missed 14 measured band gaps by 0.4 eV on average, nearly always too narrow, and 28 edges of absorption by as much, either way."}}, "run_times": {"this_property": ["Our DFT code, HSE06 single point with band energies (20 atoms, 24 k-points, bands at 5 k-points): 87 s on 16 vCPUs (AMD EPYC)."]}}